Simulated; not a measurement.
{"formula": "ZrS2", "space_group": "P-3m1", "property": "the electronic and static permittivities, Born charges and optical vibrations at Γ", "method": {"name": "the dielectric response, starting from the crystal as relaxed in B3LYP", "program": "our DFT code", "run_in": "B3LYP", "as_run": ["Our DFT code calculated the response to a field and the vibrations at Γ by perturbation theory in B3LYP, for the relaxed crystal."], "by_quantity": ["birefringence: B3LYP, of the electrons alone, at long wavelengths; in size", "refractive index: B3LYP, of the electrons alone, at long wavelengths"], "in_general": "Perturbation theory gives the electronic permittivity and, except in most magnets, the Born charges. Where it can't take the ground state's functional, another stands in. Harmonic vibrations give the ions' part. Against measurements, r²SCAN's electronic permittivity was typically 5% off (HSE06's 2%), at worst 31% high or 66% low, and the top frequency 3%. Across 120 crystals, r²SCAN's static permittivity was typically 4% off below 20, and 21% above. Our DFT code gives the electrons' response and force constants. A repeat uses VASP. Our own scripts take slopes where runs give only forces or Berry phases, impose symmetry and sum rules, find the modes, and apply Gonze and Lee's formulas."}, "notes": ["Our DFT code calculated the response to a field and the vibrations at Γ by perturbation theory in B3LYP, for the relaxed crystal."], "caution": "Some of these results are doubtful; see the notes after them.", "structure": {"cell": {"a": 3.745, "c": 8.987}, "sites": [["Zr", "1a", 0, 0, 0], ["S", "2d", "1/3", "2/3", 0.1584]], "relaxed_in": "B3LYP", "starting_structure": "a calculated one from the Materials Project"}, "values": {"electronic_permittivity": 4.53, "static_permittivity": 22.7, "refractive_index": 2.128, "birefringence": 0.974, "lowest_optical_vibration_at_Γ_in_cm⁻¹": 141, "highest_vibration_at_Γ_without_the_longitudinal_shift_in_cm⁻¹": 333, "highest_vibration_at_Γ_with_the_longitudinal_shift_in_cm⁻¹": 342}, "notes_on_the_results": {"notes": ["Electronic permittivity ε∞, with the ions held: 5.77 in the plane of a and b and 2.04 along c, with a mean of 4.53. Well below the gap and above the vibrations, the mean gives a refractive index of 2.128, and the birefringence is 0.974, with the lower index for a field along c.", "Born charges in e, as means over directions: Zr +4.82 (principal values +0.97, +6.74 and +6.74), S −2.41 (principal values −3.37, −3.37 and −0.49).", "Static permittivity, with the ions free and the cell held: 32.9 in the plane of a and b and 2.14 along c, with a mean of 22.7. Of the 18.1 that the ions add to the mean, 18.1 comes from the vibration at 141 cm⁻¹ (kinetic energy 59% S and 41% Zr). The polar vibrations' mean frequency, weighted by what each adds and taken over inverse squares, is 142 cm⁻¹.", "Optical vibrations at Γ, without the longitudinal shift, in cm⁻¹: 141* (×2), 246 (×2), 308, 333*. Those marked * are infrared-active. The lowest one's kinetic energy is 59% S and 41% Zr, and the highest one's 59% S and 41% Zr. With the field that a long polar wave brings, the highest frequency in any direction is 342 cm⁻¹."], "on_the_method": {"caveats": ["Its layers, chains or molecules are all but unbound in this functional, so its volume probably depends on where the relaxation stopped."]}}, "run_times": {"this_calculation": ["Our DFT code, B3LYP DFPT Γ-point phonons with their ground state (3 atoms, 144 k-points): 88 s on 16 vCPUs (AMD EPYC).", "Our DFT code, B3LYP single point (3 atoms, 50 k-points): 14 s on 16 vCPUs (Intel Xeon).", "Our DFT code, B3LYP DFPT permittivity and Born charges with their ground state (3 atoms, 50 k-points): 87 s on 16 vCPUs (Intel Xeon).", "Our DFT code, B3LYP DFPT permittivity and Born charges with their ground state (3 atoms, 243 k-points): 2.0 min on 32 vCPUs (Intel Xeon).", "Our DFT code, r²SCAN DFPT permittivity and Born charges with their ground state, 2 runs (3 atoms): 20 s (50 k-points) and 4.4 min (144 k-points, 896-point k-mesh for the field's response in a reduced basis, 1,600-point k-mesh for the sum of the electric susceptibility) on 4 vCPUs (Intel Xeon).", "Together these used 2.2 vCPU-hours."]}}